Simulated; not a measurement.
{"formula": "Al2O3", "space_group": "C2/m", "property": "Bader charges", "method": {"name": "r²SCAN, with Bader's analysis of the density", "program": "our DFT code", "known_error": "In our tests on over 100 crystals, our DFT code's and VASP's mean charges of an element differed by 0.01 e in the median, and by about 0.3 e at most, in perchlorates, where our DFT code's match a calculation with all the electrons."}, "notes": ["A Bader charge is not an oxidation state: in a salt it's usually smaller, and in an alloy it also counts how the atoms share the space.", "Our own script averages the atoms' charges, and gives any maximum of the density on a bond between two like atoms of a non-metal or metalloid to those atoms.", "The remaining notes are on the crystal's structure and ground state.", "A real form can lie above another if it is made at high pressure or temperature. DFT can also misrank two forms, as r²SCAN puts rutile above anatase, and hcp Co above bcc.", "The gap in r²SCAN is typically 20 to 30% too narrow, by our tests."], "values": {"mean_charges_e": {"Al": 2.58, "O": -1.72}, "mean_basin_volumes_Å3": {"Al": 3.4, "O": 13.4}}, "structure": {"cell": {"a": 11.807, "b": 2.909, "c": 5.62, "beta": 104.06}, "sites": [["Al", "4i", 0.0904, 0, 0.2957], ["Al", "4i", 0.342, 0, 0.1828], ["O", "4i", 0.1606, 0, 0.6089], ["O", "4i", 0.1734, 0, 0.067], ["O", "4i", 0.4951, 0, 0.7572]], "relaxed_in": "r²SCAN", "starting_structure": "a measured one from the Crystallography Open Database"}, "ground_state": {"method": "r²SCAN", "program": "our DFT code", "energy_above_hull_meV_per_atom": 20, "magnetic_order": "none"}, "notes_on_the_results": {"notes": ["The remaining notes are on the crystal's structure and ground state.", "The crystal lies 20 meV per atom above another structure of this formula, a measured one (COD 2300448) in space group R-3c."]}, "run_times": {"this_property": ["Our DFT code, r²SCAN single point with Bader charges (10 atoms, 450 k-points): 8 s on 4 vCPUs (AMD EPYC)."]}}